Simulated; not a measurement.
{"formula": "Na3ScSb2Se6", "space_group": "C2/m", "property": "Bader charges", "method": {"name": "r²SCAN+rVV10, with Bader's analysis of the density", "program": "our DFT code", "known_error": "In our tests on over 100 crystals, our DFT code's and VASP's mean charges of an element differed by 0.01 e in the median, and by about 0.3 e at most, in perchlorates, where our DFT code's match a calculation with all the electrons."}, "notes": ["A Bader charge is not an oxidation state: in a salt it's usually smaller, and in an alloy it also counts how the atoms share the space.", "Our own script averages the atoms' charges, and gives any maximum of the density on a bond between two like atoms of a non-metal or metalloid to those atoms.", "The values leave out spin–orbit coupling.", "The remaining notes are on the crystal's structure and ground state.", "The gap in r²SCAN+rVV10 is typically 20 to 30% too narrow, by our tests."], "structure": {"cell": {"a": 7.031, "b": 12.184, "c": 7.247, "beta": 108.91}, "sites": [["Na", "2a", 0, 0, 0], ["Na", "4g", 0, 0.3262, 0], ["Sc", "2d", 0, 0.5, 0.5], ["Sb", "4h", 0, 0.1655, 0.5], ["Se", "4i", 0.2571, 0, 0.7303], ["Se", "8j", 0.2361, 0.3402, 0.7286]], "relaxed_in": "r²SCAN+rVV10", "starting_structure": "a calculated one from the Alexandria database"}, "values": {"mean_charges_e": {"Na": 0.85, "Sc": 1.81, "Sb": 1.09, "Se": -1.09}, "mean_basin_volumes_Å3": {"Na": 9.6, "Sc": 11.1, "Sb": 21.5, "Se": 35.2}}, "ground_state": {"method": "r²SCAN+rVV10", "program": "our DFT code", "energy_above_hull_meV_per_atom": 16, "magnetic_order": "none"}, "run_times": {"this_property": ["Our DFT code, r²SCAN+rVV10 single point with Bader charges (12 atoms, 135 k-points): 11 s on 16 vCPUs (Intel Xeon)."]}}